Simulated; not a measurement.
{"formula": "FeTi2S4", "space_group": "C2/m", "property": "magnetic ordering temperature, exchange couplings and magnons", "method": {"name": "r²SCAN linear response, with a classical Monte Carlo", "program": "The DFT code and UppASD 6.0.2"}, "notes": ["The spins are turned slightly, with all the electrons free to relax, and the energy is mapped on E = −Σ J e·e over pairs of unit vectors, so a positive J favours parallel spins.", "The Curie–Weiss temperature is much rougher than an ordering temperature, and can have the wrong sign where couplings compete.", "A coupling's neighbours are the number of such pairs that an atom of its first site has, on average.", "The remaining notes are on the crystal's structure and ground state.", "Without a U, r²SCAN can turn an insulating sulfide or selenide with moments into a metal, as r²SCAN did GaV₄S₈ in our tests, though most such metals had no gap in HSE06 either.", "r²SCAN can give a metal moments that are too large, or that the real one lacks, and can choose the wrong order.", "r²SCAN puts the magnetic metals Cr, Fe and Co too low in energy beside many of their compounds, so this crystal's energy above the hull may be too high."], "caution": "Some of these results are doubtful; see the notes after them.", "structure": {"cell": {"a": 12.98, "b": 3.441, "c": 5.982, "beta": 117.47}, "sites": [["Fe", "2a", 0, 0, 0], ["Ti", "4i", 0.2553, 0, 0.2391], ["S", "4i", 0.1208, 0, 0.7926], ["S", "4i", 0.3706, 0, 0.7071]], "relaxed_in": "r²SCAN", "starting_structure": "a calculated one from the Materials Project"}, "values": {"curie_temperature_K": 365, "mean_field_temperature_K": 472, "curie_weiss_temperature_K": 472, "model_keeps_the_order": true, "magnon_bandwidth_meV": 157, "mean_spins_with_what_they_induce_μB": {"Fe": 2.13}, "chief_couplings": [{"pair": "Fe–Fe", "distance_Å": 3.44, "neighbours": 2, "J_meV": 18.2}, {"pair": "Fe–Fe", "distance_Å": 5.98, "neighbours": 2, "J_meV": 4.7}, {"pair": "Fe–Fe", "distance_Å": 6.71, "neighbours": 4, "J_meV": 10.8}, {"pair": "Fe–Fe", "distance_Å": 6.71, "neighbours": 4, "J_meV": 4.6}, {"pair": "Fe–Fe", "distance_Å": 6.88, "neighbours": 2, "J_meV": 1.8}, {"pair": "Fe–Fe", "distance_Å": 6.9, "neighbours": 4, "J_meV": 0.5}, {"pair": "Fe–Fe", "distance_Å": 8.29, "neighbours": 4, "J_meV": 5.0}, {"pair": "Fe–Fe", "distance_Å": 8.29, "neighbours": 4, "J_meV": -2.0}]}, "measured": ["The measured magnetic order of its Fe atoms is antiferromagnetic, down to 4 K, by magnetisation and magnetoresistance, on a polycrystal (Baranov et al., arXiv:1205.3242, 2012).", "The measured Néel temperature of its Fe atoms is about 140 K, from the peak of the magnetisation, on a polycrystal (Baranov et al., arXiv:1205.3242, 2012).", "A real order can be non-collinear, or repeat over a longer distance than any of the few arrangements that are calculated.", "Measured: Curie temperature 60.2 K."], "ground_state": {"method": "r²SCAN", "program": "dft", "energy_above_hull_meV_per_atom": 2, "magnetic_order": "ferrimagnetic"}, "notes_on_the_results": {"notes": ["In this calculation it is a metal. The moment on Ti (0.51 μB) counts as induced, and not as a spin. Induced moments are by Hirshfeld's partitioning.", "All of one atom's couplings add up to: Fe +122 meV. The model fades them out between 12 and 24 Å, and each sum is of the faded ones, though the chief couplings are given whole.", "In the model this order is stable against every small turn, so no spiral, canting or other order lies lower.", "The magnons are from linear spin-wave theory without anisotropy, and the stiffness D of ħω = Dq² is 564 meV Å², the geometric mean of three principal values that run from 270 to 1400. That is an exchange stiffness A of 4.1 pJ/m. But the long waves depend too much on distant couplings for that to be given as a value. The higher magnons would be broadened by the electrons' spin flips.", "The response is on a k-mesh of 784 points, with a smearing of 0.1 eV.", "A metal's distant couplings converge slowly. In our test on 142 metals of up to 16 atoms, by the force theorem, a k-mesh 1.5 times as fine, with the couplings faded out by 36 Å, changed the mean-field temperature by a median 1%. It changed those stiffnesses and magnon speeds that we would give as values by a median 3%, and one in ten by over 14%, and it reversed the order's stability against small turns in 9 of the metals."]}, "run_times": {"this_property": ["r²SCAN single point (7 atoms, 135 k-points, spin-polarised, light settings): 7 s on 4 vCPUs (AMD EPYC).", "r²SCAN single point with exchange couplings (7 atoms, 784 k-points, spin-polarised): 19 min on 4 vCPUs (Intel Xeon).", "UppASD, classical Heisenberg Monte Carlo temperature scan with the model's ground state and spin waves (1 spin and 246 couplings per cell, supercells of some thousands of spins): 3.7 min on 2 vCPUs (Intel Xeon).", "Together these used 82 vCPU-minutes."]}}